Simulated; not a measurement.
{"formula": "InSbTe3", "space_group": "R3m", "property": "a calculation that gave no result", "of": {"calculation": "a switching path"}, "method": {"name": "a switching path, for the crystal as relaxed in r²SCAN+rVV10", "program": "The DFT code for the ground state"}, "notes": ["The remaining notes are on the crystal's structure and ground state.", "Without spin–orbit coupling, a narrow gap in r²SCAN+rVV10 of a compound of Sb, Te, Hg or Tl can be too wide as well as too narrow.", "With spin–orbit coupling a gap in r²SCAN+rVV10 is usually too narrow, so it needn't be nearer the real one than the gap without."], "structure": {"cell": {"a": 4.277, "c": 30.417}, "sites": [["In", "3a", 0, 0, 0], ["Sb", "3a", 0, 0, 0.205], ["Te", "3a", 0, 0, 0.3826], ["Te", "3a", 0, 0, 0.604], ["Te", "3a", 0, 0, 0.8165]], "relaxed_in": "r²SCAN+rVV10", "starting_structure": "a calculated one, made by putting other elements into a structure from the Materials Project or the Crystallography Open Database and relaxing it with the learned potential PET-OMat"}, "ground_state": {"method": "r²SCAN+rVV10", "program": "dft", "energy_above_hull_meV_per_atom": 15, "magnetic_order": "none"}, "notes_on_the_results": {"notes": ["The polarisation would be the change from a reference, a non-polar structure halfway to the reversed crystal, and each one that DFT was given couldn't be relaxed, or changed too far as it relaxed. The search found only far references, which take a large shear, or a shift of over 1.2 Å for some atom or 0.56 Å as a root mean square. A real crystal may well not switch by so long a route. Of three far references that were found, DFT was given only the nearest two. In r²SCAN+rVV10 the crystal's own gap is only 0.11 eV, under our limit of 0.15 eV, below which a Berry phase may not be converged."]}, "run_times": {"this_calculation": ["The learned potential PET-OMat, screening of polarisation-switching paths (5 atoms, 3 paths): 13 s on 4 vCPUs (Intel Xeon).", "r²SCAN+rVV10 relaxation, 5 runs (5 atoms): from 14 s (256 k-points, 7 steps) to 27 s (600 k-points, 6 steps) on 16 vCPUs (AMD EPYC), summing to 93 s.", "r²SCAN+rVV10 single point (5 atoms, 576 k-points): 8 s on 16 vCPUs (AMD EPYC).", "Together these used 28 vCPU-minutes."]}}